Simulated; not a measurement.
{"property": "capture of carriers at a defect's level", "host": "monoclinic HfO₂", "formula": "HfO2", "space_group": "P2_1/c", "defect": "Al on a site of Hf next to N on a site of O", "symbol": "Al_Hf–N_O", "level": "(-1/-2)", "lies_on": "site 2 of O's 2 kinds (3 Hf at a mean 2.08 Å in the crystal)", "method": "Every value is calculated by DFT, and not measured, in our plane-wave PAW DFT code. Each is under its method's name: the screened hybrid HSE06; DD-r²SCAN, which is r²SCAN with a share of 1/ε∞ = 0.22 of unscreened exact exchange; the middle-range hybrid HISS; or plain r²SCAN, whose gap is too narrow. The cell has 144 sites, on r²SCAN's lattice, with one mean-value k-point and smooth cutoffs centred on 510 eV (HSE06 and HISS) and 540 eV (DD-r²SCAN and r²SCAN). Each charge's start came from a search of many sites, shapes and spins in r²SCAN and HSE06, on an earlier build. HSE06 relaxed those starts. To find two states that a downhill path joins, one charge's structure is then given the other charge and relaxed. Each method relaxed both states at those spins, and followed each along the line through the minima, with closed shells kept unpolarised. Lower electronic states were searched for at both minima's structures, and not at the other points. The points take a looser SCF tolerance than the default, which moved a test's energy by under 0.2 meV. Where the carrier leaves its orbital on the defect, the difference of the two curves is extended as a straight line. Levels have Kumagai and Oba's correction (Phys. Rev. B 89, 195205), and count from that method's own band edges. The ions beyond the cell are added, as a second vibration that a point charge displaces, to the relaxation energies, Huang–Rhys factors, light, barriers and cross-sections. Cross-sections follow Alkauskas, Yan and Van de Walle (Phys. Rev. B 90, 075202), on each method's anharmonic curves. All take HSE06's electron–phonon coupling with the bands within 26 meV of the edge, uncorrected for the cell's charge, and a point charge's Sommerfeld factor at HSE06's harmonic mean mass. That analysis is by our own code. There is no spin–orbit coupling, dispersion term, vibrational entropy or narrowing of the gap by vibrations.", "lab_check": {"result": "This kind missed most of the marks that were set before it was compared with measurements. Only its levels passed. The figures are HSE06's, mostly for Si, Ge and GaN, and no gate oxide or silicon nitride was checked.", "levels": "Passed in HSE06 and DD-r²SCAN, and missed in the other two. 55 of 57 were found, and missed by 0.13 eV on average (10% of the gap), and by up to 0.67. DD-r²SCAN's missed by 0.13, HISS's by 0.18 and r²SCAN's by 0.28. Differences within a host missed by 0.14 eV, which is 90% of their mean size, though those over 0.2 eV had the right sign in 93% of pairs. The only three in oxides (Ga₂O₃ and ZnO) were all about 0.4 eV too shallow (34 to 71% of their depth). HSE06's gaps of GaN and AlN are 8% too narrow, and the other hybrids' 5 to 16% too wide. Oxides' gaps may be further off.", "relaxation_energies": "Missed. 20 were too large by 0.17 eV on average (53% of the measured mean), as an offset and not a factor, and the other hybrids' were larger still. In GaN about 0.07 eV of that comes from how the measured ones are defined. Changes within a host were good to 28%, and those over 0.1 eV had the right sign in 96% of pairs. Ten phonon energies were 37% too low, largely as they leave out the ions beyond the cell.", "light": "Missed. All 16 energies were too low, by 0.45 eV on average (17%; DD-r²SCAN's missed by 12% and HISS's by 11%) and by up to 1.3 in ZnO, though changes over 0.2 eV within a host all had the right sign. Ten widths in GaN were within 11% on average, but their order was unreliable.", "cross_sections": "Missed badly. 30 of 44 got a value. The 16 that release under three times their relaxation energy were off by a median factor of 10, and by up to 10⁵. The other 14 were off by a median factor of about 6,000, and by up to 10¹⁰ or more, nearly all too low, as were all 7 at attractive centres.", "barriers": "Missed. The cross-sections' own had a value for only 11, which missed by 0.02 eV on average, or as much as their size. Of the 16 classical barriers on the curves, 8 were under 0.1 eV, and the rest were 0.12 to 2.3 eV. So a high barrier or a small cross-section here doesn't show that the real capture is slow."}, "known_error": "A random sample, of 69 levels of 25 defects, was repeated in HSE06 in a cell about twice as large, at one k-point. In gaps over 2 eV the levels moved by 0.3% of the gap on average, the relaxation energies by 1.5% of their mean and the barriers by 5% of theirs. In narrower gaps those were 1.3%, 7% and 27%, the last mostly in a few cases. Cross-sections typically moved under twofold, but at worst by over 10⁵ (in Ge). By the later, fuller set of those repeats, about one in nine distances between the minima, and one in seven Huang–Rhys factors, moved by 10% or more. Searching 26 crossings in all coordinates changed their barriers by about 20% of their mean, and lowered 5 by over 0.1 eV. In a small cell, VASP's HSE06 repeated 172 sums of the two relaxation energies to 0.3% of their mean in the wider gaps, and to 0.5% in the narrower. In one more it ended in another electronic state, and was 55% higher. A barrier that rests on an extended curve is rough. Searching 61 defects again, with three times the random moves, found a lower state at 7 of their 183 stable charges (4%).", "definitions": "Q is the mass-weighted distance along the straight line from the higher charge's minimum (x = 0) to the lower's (x = 1). A charge's relaxation energy is its energy at the other's structure above its own minimum. Its phonon energy is from the cell's curvature along Q about that minimum, and its Huang–Rhys factor counts the phonons in its relaxation. A barrier on the curves is the least classical energy at which the two states meet, with the carrier at its band's edge. Tunnelling or a crossing off the line can make a real activation energy far lower, and a repulsive centre's field adds to it. Marcus's is (released − λ)²/4λ, for the mean relaxation energy λ, where the two are within twofold. A capture is inverted if it releases more than the final charge's relaxation energy. Light's energies are vertical ones, between the level and that band's edge. They're given where they lie in the gap and both charges keep the carrier on the defect, and don't show that it glows. A width is at half height, for a Gaussian. It takes one vibration along the line for all those in the cell, and so is narrower than they would give wherever soft and stiff ones both take part. A cross-section is for direct capture by many phonons alone, into one final structure, and is the coefficient over √(3kT/m), with the density-of-states mass. It leaves out capture through excited or hydrogen-like states, other vibrations, Auger capture and light, so a real one can be far larger. The carrier is taken to be in its band, though many oxides trap holes by themselves. A host's atom between the sites, with an empty site beside it, has sometimes just swung aside by about 1 Å, with its bonds whole. A small v is a vacancy.", "notes_with_values_in_HSE06_unless_they_name_another_method": ["In this host HSE06 traps a hole with no defect, about 0.11 eV from its band's edge. So a defect binds one only by as much as its level is deeper than that.", "Some of these results are doubtful; see the notes after them."], "band_gap_eV": {"HSE06": 5.72, "DD-r²SCAN": 6.58, "HISS": 6.58, "r²SCAN": 4.59}, "level_above_valence_band_eV": {"HSE06": 2.86, "DD-r²SCAN": 3.42, "HISS": 3.6, "r²SCAN": 2.09}, "distance_between_the_minima_u½Å": {"HSE06": 3.01, "DD-r²SCAN": 3.04, "HISS": 3.01, "r²SCAN": 2.97}, "longest_move_of_an_atom_Å": {"HSE06": 0.17, "DD-r²SCAN": 0.17, "HISS": 0.17, "r²SCAN": 0.17}, "part_of_each_relaxation_energy_from_ions_beyond_the_cell_eV": 0.28, "states": [{"charge": -1, "net_spin_μB": 1, "structure_in_HSE06": "One Al lies 0.31 Å from a 7-fold site of Hf, with 5 O at 1.85 to 2.11 Å and 1 N at 1.99 Å. One N lies on a 3-fold site of O, with 1 Al at 1.99 Å, 2 Hf at 2.18 to 2.20 Å and 5 O at 2.67 to 2.81 Å. Those two atoms are 1.99 Å apart.", "relaxation_energy_eV": {"HSE06": 1.3, "DD-r²SCAN": 1.35, "HISS": 1.41, "r²SCAN": 1.18}, "phonon_energy_meV": {"HSE06": 30, "DD-r²SCAN": 31, "HISS": 32, "r²SCAN": 29}, "Huang_Rhys_factor": {"HSE06": 37.0, "DD-r²SCAN": 38.0, "HISS": 39.0, "r²SCAN": 34.0}}, {"charge": -2, "net_spin_μB": 0, "structure_in_HSE06": "One Al lies on a 7-fold site of Hf, with 5 O at 1.85 to 2.16 Å and 1 N at 1.91 Å. One N lies on a 3-fold site of O, with 1 Al at 1.91 Å and 2 Hf at 1.99 to 2.07 Å. Those two atoms are 1.91 Å apart.", "relaxation_energy_eV": {"HSE06": 1.29, "DD-r²SCAN": 1.34, "HISS": 1.38, "r²SCAN": 1.21}, "phonon_energy_meV": {"HSE06": 32, "DD-r²SCAN": 33, "HISS": 34, "r²SCAN": 31}, "Huang_Rhys_factor": {"HSE06": 35.0, "DD-r²SCAN": 36.0, "HISS": 36.0, "r²SCAN": 33.0}}], "electron_capture": {"reaction": "Al_Hf–N_O(-1) + e⁻ → Al_Hf–N_O(-2)", "centre": "repulsive", "energy_released_eV": {"HSE06": 2.86, "DD-r²SCAN": 3.16, "HISS": 2.98, "r²SCAN": 2.49}, "Marcus's_barrier_eV": {"HSE06": 0.47, "DD-r²SCAN": 0.61, "HISS": 0.45, "r²SCAN": 0.35}, "emitted_light_eV": {"HSE06": 1.57, "DD-r²SCAN": 1.83, "HISS": 1.59, "r²SCAN": 1.28}, "its_width_at_0_K_eV": {"HSE06": 0.54, "DD-r²SCAN": 0.54, "HISS": 0.56, "r²SCAN": 0.52}, "absorbed_light_that_frees_the_carrier_eV": {"HSE06": 4.15, "DD-r²SCAN": 4.52, "HISS": 4.39, "r²SCAN": 3.67}, "direct_multiphonon_cross_section_at_300_K_cm²": {"HSE06": 1.5e-23, "DD-r²SCAN": "under 1e-24", "HISS": 1.8e-23, "r²SCAN": 4.8e-22}, "in_HSE06": {"coupling_eV_per_u½Å": 0.0043, "coupling_taken_at": "Al_Hf–N_O(-2)", "Sommerfeld_factor_at_300_K": 0.009, "coefficient_at_300_K_cm³_per_s": 1.4e-16, "cross_section_cm²": {"150 K": "under 1e-24", "450 K": 2.9e-22}, "its_activation_energy_near_300_K_eV": 0.18}}, "hole_capture": {"reaction": "Al_Hf–N_O(-2) + h⁺ → Al_Hf–N_O(-1)", "centre": "attractive", "energy_released_eV": {"HSE06": 2.86, "DD-r²SCAN": 3.42, "HISS": 3.6, "r²SCAN": 2.09}, "barrier_rests_on_an_extended_curve_in": "HSE06, HISS and r²SCAN", "Marcus's_barrier_eV": {"HSE06": 0.48, "DD-r²SCAN": 0.8, "HISS": 0.86, "r²SCAN": 0.17}, "emitted_light_eV": {"HSE06": 1.57, "DD-r²SCAN": 2.06, "HISS": 2.18, "r²SCAN": 0.92}, "its_width_at_0_K_eV": {"HSE06": 0.55, "DD-r²SCAN": 0.56, "HISS": 0.58, "r²SCAN": 0.51}, "absorbed_light_that_frees_the_carrier_eV": {"HSE06": 4.15, "DD-r²SCAN": 4.75, "HISS": 4.98, "r²SCAN": 3.3}, "doubts_on_the_cross_section": "An attractive centre often captures much faster through its hydrogen-like states.", "direct_multiphonon_cross_section_at_300_K_cm²": {"HSE06": 4.1e-18, "DD-r²SCAN": 3.2e-21, "HISS": 1.6e-21, "r²SCAN": 6.6e-15}, "its_range_among_the_hybrids_in_decades": 3.4, "in_HSE06": {"coupling_eV_per_u½Å": 0.031, "coupling_taken_at": "Al_Hf–N_O(-1)", "Sommerfeld_factor_at_300_K": 30.0, "coefficient_at_300_K_cm³_per_s": 2.7e-11, "cross_section_cm²": {"150 K": 7.6e-19, "450 K": 2.5e-17}, "its_activation_energy_near_300_K_eV": 0.1}}, "agreement_between_methods": {"the_level_lies": {"in the gap's upper half": "HSE06, DD-r²SCAN and HISS", "in the gap's lower half": "r²SCAN"}, "the_lower_barrier_on_the_curves_is": {"neither, within 0.05 eV or both too high": "HSE06", "the electron's": "DD-r²SCAN and HISS", "the hole's": "r²SCAN"}, "the_electron's_capture_is": {"inverted": "HSE06, DD-r²SCAN, HISS and r²SCAN"}, "the_hole's_capture_is": {"inverted": "HSE06, DD-r²SCAN, HISS and r²SCAN"}, "range_of_λ_among_the_hybrids_as_percent_of_its_mean": 8}, "atoms_in_HSE06": {"orbital_that_takes_the_carrier": "By Löwdin's projections at x = 0.5 and one k-point, which can make like atoms differ, it has 67% on N1 (mostly p), 9% on Hf1 (mostly d) and 5% on Hf2 (mostly d), and 1% on the half of the atoms that is furthest from the defect.", "bonds_and_near_distances_that_change_most_Å_from_-1_to_-2": ["Hf1–O9 2.209 → 2.396", "Hf1–N1 2.176 → 1.991", "Hf1–O8 2.280 → 2.451", "Hf2–N1 2.200 → 2.068", "O3–Al1 2.020 → 2.135", "Hf2–O10 2.176 → 2.274"], "columns": "atom | place at x = 0, in Å from the defect's middle | move to x = 1, in Å | moments at x = 0 and 1, in μB | Bader charges likewise", "nearest_atoms": ["Al1 | -0.47 -0.74 0.46 | 0.06 0.07 -0.05 | 0.03 0.00 | 2.57 2.56", "N1 | 0.47 0.74 -0.46 | -0.02 0.06 -0.01 | 0.76 0.00 | -1.39 -1.86", "O1 | 1.10 -1.72 0.54 | 0.00 -0.01 0.01 | 0.02 0.00 | -1.45 -1.46", "O2 | 0.14 -0.02 2.15 | 0.00 -0.01 0.01 | 0.01 0.00 | -1.44 -1.44", "O3 | -1.60 -2.12 1.41 | -0.01 -0.01 -0.01 | 0.00 0.00 | -1.47 -1.45", "O4 | -2.06 0.44 1.10 | -0.03 0.01 0.03 | 0.01 0.00 | -1.47 -1.47", "O5 | -1.23 -1.92 -1.13 | 0.01 -0.01 -0.02 | 0.00 0.00 | -1.47 -1.46", "Hf1 | 2.26 1.96 -0.22 | -0.15 -0.09 -0.01 | 0.04 0.00 | 2.73 2.65", "Hf2 | -0.19 1.52 -2.41 | 0.03 -0.05 0.09 | 0.03 0.00 | 2.72 2.68", "O6 | -1.91 0.64 -1.65 | -0.04 -0.01 0.01 | 0.01 0.00 | -1.36 -1.37", "O7 | 1.54 2.65 -2.09 | 0.00 0.00 -0.01 | 0.00 0.00 | -1.37 -1.36", "O8 | 3.44 3.04 1.41 | 0.02 0.02 0.03 | 0.00 0.00 | -1.41 -1.41", "O9 | 3.87 3.11 -1.21 | 0.03 0.01 -0.03 | 0.00 0.00 | -1.41 -1.42", "O10 | -0.83 3.04 -3.82 | 0.00 0.00 0.00 | 0.00 0.00 | -1.41 -1.41"]}, "curves_in_HSE06": {"columns": "x | Q in u½Å | the cell's energy in eV above its own minimum, of Al_Hf–N_O(-1) | of Al_Hf–N_O(-2). Brackets mark a point that the curve leaves out, as one charge's electrons are changing their state there or before it, and a dash one that wasn't obtained.", "points": ["-1.60 | -4.82 | 2.616 | 6.194", "-1.19 | -3.58 | 1.409 | 4.451", "-0.78 | -2.35 | 0.603 | 3.016", "-0.38 | -1.13 | 0.139 | 1.849", "0.00 | 0.00 | 0.000 | 1.007", "0.25 | 0.75 | 0.062 | 0.580", "0.50 | 1.50 | 0.248 | 0.265", "0.75 | 2.26 | 0.563 | 0.068", "1.00 | 3.01 | 1.011 | 0.000", "1.36 | 4.10 | 1.896 | 0.153", "1.71 | 5.14 | (2.966) | 0.618", "2.05 | 6.16 | (3.910) | 1.421", "2.39 | 7.18 | – | 2.625"]}, "host_crystal": {"primitive_cell_Å": ["5.1136 0.0000 -0.0068", "0.0000 5.1816 0.0000", "-0.8647 0.0000 5.2237"], "supercell_matrix": [[-1, 2, -1], [1, 2, 1], [2, -1, -1]], "nearest_image_Å": 12.4, "means_over_directions_in_r²SCAN": {"optical_permittivity": 4.55, "static_permittivity": 17.6, "mean_longitudinal_optical_phonon_meV": 83}, "masses_of_one_band_and_valley_in_HSE06": {"electron": {"density_of_states": 1.6, "harmonic_mean": 1.3}, "hole": {"density_of_states": 3.1, "harmonic_mean": 2.7}}}, "notes_on_the_results": {"notes_with_values_in_HSE06_unless_they_name_another_method": ["Al_Hf–N_O(-1) is never the lowest charge (a negative U), by at least 0.09 eV: +2 and -2 are equal at 2.43 eV from the valence band's edge, though their lowest states and its own aren't all on one kind of site.", "This Al_Hf–N_O(-2) lies 0.52 eV above the lowest that was found at that charge, which lies on site 1 of O's 2 kinds (4 Hf at a mean 2.20 Å in the crystal). The level between the two charges' lowest states, which needs a change of site, is at 2.34 eV from the valence band's edge.", "In the search for starts this pair at -2 lay above its separated parts at every Fermi level, so there it isn't bound, and would last only while they can't move."]}, "run_times": ["HSE06 relaxation and search for lower electronic states in our DFT code, 4 runs (144 atoms): 30 to 52 s each on one H100.", "HSE06 in our DFT code: both charges' relaxations, the points of both curves, and the searches for lower electronic states (144 atoms): 264 s on one H100.", "HSE06 relaxation of the perfect supercell, and band edges in the primitive cell, in our DFT code (144 atoms): 19 s on one H200.", "HSE06 electron–phonon couplings with the band edges in our DFT code (144 atoms): 195 s on one H100.", "DD-r²SCAN in our DFT code: both charges' relaxations, the points of both curves, and the searches for lower electronic states (144 atoms): 354 s on one H100.", "DD-r²SCAN relaxation of the perfect supercell, and band edges in the primitive cell, in our DFT code (144 atoms): 17 s on one H200.", "HISS in our DFT code: both charges' relaxations, the points of both curves, and the searches for lower electronic states (144 atoms): 329 s on one H100.", "HISS relaxation of the perfect supercell, and band edges in the primitive cell, in our DFT code (144 atoms): 49 s on one H200.", "r²SCAN in our DFT code: both charges' relaxations, the points of both curves, and the searches for lower electronic states (144 atoms): 1,227 s on 32 vCPUs (AMD EPYC 9755).", "r²SCAN relaxation of the perfect supercell, and band edges in the primitive cell, in our DFT code (144 atoms): 20 s on 32 vCPUs (AMD EPYC)."]}